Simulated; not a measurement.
{"step": "Ti(N(CH3)2)2(HCl)(NH)Cl* → Ti(N(CH3)2)2(NH)Cl* + HCl*", "face": "TiN(100)", "about": "Part of a network of reactions for the thermal atomic layer deposition of TiN on itself. The slab was cut from the crystal at rev-vdW-DF2's lattice (a = 4.230 Å), and is 6.4 Å thick, with its lowest 50% of atoms held and N and Ti outermost. In rev-vdW-DF2 it had the lowest surface energy of 6 endings with the film's own formula, of 6 low-index faces that aren't polar, each in its smallest cell. In rev-vdW-DF2's tests of this slab with Cl, CO and an adatom, a finer k-mesh than the energies' moved an energy of adsorption by up to 0.03 eV (1.4%), a wider cell (where the site was the same) by 0.010 eV (0.5%), and more held layers by 0.12 eV (6.2%), where the percentages are of those energies' mean size. Its low work function can bring the program's warning of density in the vacuum, but 7.5 Å more vacuum moved the energies of NH₃, NH₂ and Br by under 0.001 eV (0.1% of their binding). Vibrations are taken on a rigid slab, so by the reduced mass the stretch of a bond to one of its N, other than H's, can be a quarter or more too low.", "method": "Plane-wave PAW DFT in our DFT code. rev-vdW-DF2 made the structures and vibrations, from starts that learned potentials proposed, and r²SCAN+rVV10, optB88-vdW and RPBE are single points on those structures. optB88-vdW is close kin to rev-vdW-DF2, so their agreement shows little, and RPBE has no dispersion, so it binds large fragments too weakly. A star marks what is adsorbed. Each fragment is alone in its cell on a clean face, where a film that grows is crowded and rough. Energies are electronic, with no zero-point energy unless they say so. The slab is Ti60N60, with its lowest 60 atoms held, in a cell of 1.34 nm² by 25 Å, with a dipole correction. Its k-mesh is 2×2 shifted for structures and 2×2 shifted for energies, which are extrapolated from a Gaussian smearing of 0.2 eV. Each energy had a search for lower electronic states. rev-vdW-DF2's also tested for a magnet, and the other methods have spin only where it found one. Wavenumbers are with the slab held still, so by the reduced mass the stretch of a bond to one of its atoms is too low, by up to about half where that atom is much the lighter. Reactants and products are each at their lowest found, and apart, from runs that aren't among those timed here. Atoms count as bonded within 1.22 times the sum of their covalent radii plus 0.1 Å, and hollows of different stacking aren't told apart.", "search": "The learned potential PET-MAD began 36 scans and 80 guesses with the bonds half made, and refined the lowest, which it also tried at 24 other places. Another learned potential climbed from 32 copies of the lowest tops. DFT tried 2 of the lowest paths, and a lower one may exist. Moves between sites and conformers are taken to be faster than the step. One calculator jumped between all these structures, which is the likely cause of any warning on its trajectory's energy.", "known_errors": ["Against 15 barriers of small molecules on Ru, Rh, Ir and NiAl, derived from measurements (three are those of functionals that match molecular beams, one of them RPBE), the mean absolute error was 0.41 eV (46% of the mean size) in rev-vdW-DF2, 0.50 (55%) in r²SCAN+rVV10, 0.35 (39%) in optB88-vdW and 0.16 (18%) in RPBE. On average rev-vdW-DF2 put the 7 from the gas 0.56 eV (77%) too low, the 5 splittings on the surface 0.29 eV (31%) too low and the 3 recombinations 0.28 eV (22%) too high. In rev-vdW-DF2, 29 differences between them of over 0.2 eV (0.87 on average) were 58% off, and 86% had the right sign. So rev-vdW-DF2 missed our pass mark (0.2 eV and 25%, with differences under 50% off and 85% right in sign). RPBE met it. Trends between faces are barely tested. No measured case had a halogen, a precursor or a large ligand, or was on Mo or a silicide.", "In all 26 whole reactions that were checked against tabulated enthalpies (of metal halides, carbonyls and RuO₄), all four methods put the way from the gaseous precursor to the film too far uphill, by a mean 1.6 to 1.9 eV a molecule (47% to 57% of the mean size). Their spread doesn't show this error, and how it's shared among the steps is unknown.", "A random 162 steps were searched again on PET-MAD alone, about three times as hard and from another seed. In rev-vdW-DF2 its top was over 0.1 eV lower (about 14% of a typical barrier) in 24, and that much higher in 11. Only 10 of the lower ones were converged saddles that lead to the products, and those were at most 0.5 eV lower.", "As a test of the program alone, VASP made r²SCAN+rVV10 single points on the same structures for 1099 steps of smaller fragments without spin. Its barriers differed from our DFT code's by a mean 0.004 eV (0.6% of their mean size), and by at most 0.03."], "outcome": "On the lowest proposed path DFT couldn't converge this step's saddle, so the barrier is only an estimate, which may be too high or too low. The top is no stationary point: DFT relaxed it with its reacting coordinates held where PET-MAD's path was highest, and with springs on any other bond within the adsorbate that was about to part. ", "in_rev-vdW-DF2": {"apart": {"Ti(N(CH3)2)2(HCl)(NH)Cl*": "Ti to 1 N and 4 Ti; N to 1 Ti (×3); Cl to 1 Ti", "Ti(N(CH3)2)2(NH)Cl*": "Ti to 1 N and 4 Ti; N to 1 Ti (×3); Cl to 1 Ti"}, "at_the_top": {"bonds_to_the_slab_Å": {"Ti1–N(s)": [1.95], "Ti1–Ti(s)": [2.83, 2.97, 2.97, 3.11], "N6–Ti(s)": [2.23], "N15–Ti(s)": [2.22], "Cl22–Ti(s)": [2.59], "N23–Ti(s)": [2.02]}, "own_bonds_Å": {"Ti1–N6": 2.19, "C2–N6": 1.47, "N6–C7": 1.47, "Ti1–N15": 2.19, "C11–N15": 1.47, "N15–C16": 1.47, "Cl20–H21": 1.31, "Ti1–Cl22": 2.48, "Ti1–N23": 1.85}, "bader_charge_e": -1.0, "bader_charges_e": {"Ti1": 1.83, "C2": 0.3, "N6": -1.14, "C7": 0.31, "C11": 0.31, "N15": -1.14, "C16": 0.3, "Cl20": -0.34, "Cl22": -0.7, "N23": -1.27}, "work_function_eV": {"clean": 3.18, "with_it": 3.9}, "d_band_centre_of_the_bonded_atoms_when_clean_eV": 0.79, "largest_move_of_a_slab_atom_Å": 0.25, "wavenumbers_cm-1": "9i 13 64 86 99 107 143 161 164 173 188 199 210 239 249 254 272 277 292 298 314 319 327 335 346 352 398 402 445 475 502 504 571 685 906 912 1008 1009 1061 1062 1090 1093 1106 1109 1190 1191 1362 1363 1390 1391 1419 1420 1433 1434 1440 1442 1450 1451 2634 2791 2793 2826 2827 2894 2896 2901 2904 3049 3052 3054 3056 3406"}}, "notes": ["HCl* has no energy, as it relaxed to Cl* + H*.", "Whatever has over nine atoms other than H is in a wider cell than the rest. Each energy is taken against its own cell's clean slab.", "In RPBE the top lies below the reactants or the products, so the barrier is only the rise to the higher of those."], "doubts": ["Some of these results are doubtful; see the notes after them."], "notes_on_the_results": {"doubts": ["No minimum was found for HCl on this face, so the barrier leaves out the products. With HCl as a gas they lie 0.40 eV above the reactants in rev-vdW-DF2, and 0.21 eV above this top, so freeing it takes at least that much more."]}, "run_times": ["a search for a fragment's poses with the learned potential PET-MAD (144 atoms): 1,190 s on 16 vCPUs (Intel Xeon).", "a search for a step's saddles with the learned potential PET-MAD (144 atoms): 3,997 s on 16 vCPUs (Intel Xeon).", "rev-vdW-DF2 search for a saddle and its ends in our DFT code, with the learned potential PET-MAD choosing the steps, 2 runs (144 atoms): 1,020 to 2,945 s each on 16 vCPUs (Intel Xeon).", "rev-vdW-DF2 relaxation of a slab in our DFT code (120 atoms): 53 s on 16 vCPUs (AMD EPYC).", "rev-vdW-DF2 single point on a slab in our DFT code, with a search for lower electronic states, 3 runs (120 to 144 atoms): 85 to 949 s each on 16 vCPUs (AMD EPYC, Intel Xeon).", "r²SCAN+rVV10 single point on a slab in our DFT code, with a search for lower electronic states, 2 runs (120 to 144 atoms): 201 to 297 s each on 16 vCPUs (AMD EPYC, Intel Xeon).", "optB88-vdW single point on a slab in our DFT code, with a search for lower electronic states, 2 runs (120 to 144 atoms): 49 to 63 s each on 16 vCPUs (AMD EPYC).", "RPBE single point on a slab in our DFT code, with a search for lower electronic states, 2 runs (120 to 144 atoms): 45 to 70 s each on 16 vCPUs (Intel Xeon).", "searches for saddles and their ends with a learned potential, and not DFT (144 atoms): 24 s on one shared H100.", "rev-vdW-DF2 force constants of an adsorbate by finite differences in our DFT code, 4 runs (144 atoms): 1,682 to 3,472 s each on 16 vCPUs (Intel Xeon)."]}